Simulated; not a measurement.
{"defect": "Ge in place of Si", "place": "3.0 Å into the amorphous SiO₂ from interface 1, strained Si₀.₇₅Ge₀.₂₅(001) under SiO₂", "stack": "SiO₂ on strained Si₀.₇₅Ge₀.₂₅(001)", "series": ["Ge on the Si site of amorphous SiO₂ in a stack of SiO₂ on strained Si₀.₇₅Ge₀.₂₅(001), by its depth at interface 1, strained Si₀.₇₅Ge₀.₂₅(001) under SiO₂"], "model": "The clean cell has 208 atoms and is 10.9 × 10.9 Å in the plane. It repeats 18 Å of Si₀.₇₅Ge₀.₂₅ and 12 Å of amorphous SiO₂, with no vacuum. In the plane the Si₀.₇₅Ge₀.₂₅ has r²SCAN's lattice constant of Si (a = 5.444 Å). The alloy is ordered, but its atoms that bond to the film's anions are all Si, and so are those that bear H. Its band edges are those of a 16-atom cell of another order, which in r²SCAN lay within 0.06 eV (about 10% of the gap) of the mean of six random 64-atom ones. The film is one small, fully bonded network of about 2.2 g/cm³, which stands in for the glass. The channel's atoms with one, two and three bonds to O number 2, 5 and 2 at interface 1, and 2, 5 and 0 at interface 2. The cell has the bonds of a model of SiO₂ on Si(001). That is one of 48 networks that were annealed by switching bonds under a model of springs, with six H atoms on chosen sorts of site. The learned potential PET-MAD relaxed the lowest, and r²SCAN chose among eight for a low energy, a clean gap, a small field in the channel and a usual density. The cell was aged until 47 anneals and pushes with PET-MAD proposed nothing that r²SCAN put 0.01 eV lower. r²SCAN then relaxed its atoms and its period. A real interface has many local structures, and this is only one. The disorder of so small a cell leaves a built-in field of about 0.5 V/nm in the film, in HSE06, which shifts its levels with depth. The alloy's order has two planes of pure Si and two of half Ge in turn, which a trend with depth will follow. The three planes beside interface 2 have no Ge.", "method": "Plane-wave PAW DFT in our DFT code, with waves that fade out about a cutoff of 510 eV and end at 561, the one k-point (¼, ¼, ¼) and 0.01 eV of Gaussian smearing. The meta-GGA r²SCAN and the screened hybrid HSE06 each relaxed all the atoms, at a fixed lattice. The learned potential PET-MAD, which knows no charge, relaxed 48 starts near this site and proposed 10 forms. Rough neutral single points, and then the relaxed states' orbitals, suggested which charges could be stable with the Fermi level between about -1.6 and 2.5 eV on HSE06's scale below. No charge past ±4 was tried, nor past ±2 in a cell that differs from the clean one only by an O atom or an added H. r²SCAN relaxed the likeliest forms, and some that were built by rule, with the charge 0, −1 or −2. In each charge that it held, it also relaxed any new form among the lowest two that another learned potential found from those forms and 32 or more distortions. That search had two rounds, whose starts and forms are counted together, repeats included. The second had more and other distortions, and handed up to twice as many forms to r²SCAN. HSE06 relaxed the lowest of them and further starts, with the charge 0 or −1. Each charge's lowest state was then solved again, in every functional, with a free spin and a search for lower electronic states. A charge counts only if it stays at the defect. Its periodic images are removed by this study's own solution of Komsa and Pasquarello's model, with a Gaussian charge and a fitted dipole between layers of calculated permittivity, lined up at the far atoms. As a check, HSE06 relaxed each state again in a cell of twice the area, without that search. A layer's band edges are calculated apart, in the same functional on a k-mesh, and lined up by the potential at its inner atoms. They are the bulk material's, and lack a thin layer's confinement, though a monolayer's are those of the lone sheet. A crystal's have r²SCAN's shift from spin–orbit coupling, which nothing else has, and a glass's lie in the tails of its bands. No energy has vibrations or temperature.", "known_errors": "Against 10 measured levels of dangling bonds at Si and SiC under SiO₂, HSE06 was 0.58 eV off on average (28% of the gap). That failed our check, as it did no better between like cases than predicting no change. On Si its +1/0 levels were on average 0.31 eV too low (28%), and its 0/−1 levels 0.13 eV too high (12%). On SiC those of a C adatom over a second-layer C, which may not be the measured centre, were 2.01 eV too high (62%). Against 46 measured levels of main-group defects in bulk crystals, placed in the middle of such stacks' channels, HSE06 gave a value for 43, and was 0.13 eV off on average (7% of the gap). That missed our marks, but beat predicting no change between like cases. Against 24 measured levels of transition metals placed likewise, HSE06 was 0.18 eV off on average (13% of the gap). That passed our check. Against 9 measured levels in insulators, which are less surely assigned, HSE06 gave a value for 7, and was 0.54 eV off on average (8% of the insulator's calculated gap), mostly too low. That missed our marks, but beat predicting no change between like cases. Against 36 measured valence offsets at insulators, HSE06 was 0.73 eV off on average (36% of their size), mostly too low. That missed our marks, but beat predicting no change between like cases. HSE06's isotropic hyperfine couplings were a median of 22% from 9 measured ones. That missed our marks, but beat predicting no change between like cases. A 4×4 k-mesh moved r²SCAN's formation energies of seven defects by up to 0.03 eV (about 1%) in a stack on Si that is 12 Å wide, and a Si vacancy's by 0.18 eV (about 5%) in one of 11 Å. The search for forms had one round unless the method says two, and it can miss a lower one, above all in a glass. After one round, a harder search put some charge over 0.1 eV lower in r²SCAN in 18 of 70 random defects, by 0.55 eV on average (19% of those formation energies) and up to 1.3. After two, a third round did so in 8 of 50 others, by 0.47 eV on average (23% of those formation energies) and up to 1.0. A state with fewer than two unpaired electrons had our DFT code's light search for lower electronic states, and its standard one lowered none of 180 such states. In 139 defects, VASP's r²SCAN levels on the same structures differed by 0.02 eV on average (0.8% of the first layer's HSE06 gap).", "notes": ["None of the other charges that were tried gave HSE06 a deep level in that range. This cell can't show a shallow level.", "The defect may have further levels in its own layer's wider gap, since a charge whose orbital lies in the bands of Si₀.₇₅Ge₀.₂₅ can't be kept on it here."], "conventions": "Edges, levels and orbitals count from each functional's own valence edge of Si₀.₇₅Ge₀.₂₅, where that layer comes nearest to the defect. A formation energy has the Fermi level there, and exchanges atoms with Ge and Si. A solid element has its r²SCAN structure, a dense k-mesh, and no spin unless it's Cr, Mn, Fe, Co or Ni. Atoms keep their numbers in the clean stack. The near atoms' places count from the defect's centre, with z across the layers. Each is at its periodic image nearest that, so a bond may cross the cell's edge. An IAO charge is an atom's charge in our DFT code's intrinsic atomic orbitals.", "the_site_in_the_clean_stack_in_HSE06": {"atoms": [{"atom": "Si135", "bonds_angstrom": ["O 1.604", "O 1.611", "O 1.623", "O 1.624"], "bond_angles_degrees": [106.6, 106.9, 107.4, 107.4, 114.1, 114.6], "iao_charge": 1.84}]}, "band_edges_eV": {"HSE06": {"Si₀.₇₅Ge₀.₂₅": {"valence": 0.0, "conduction": 0.91}, "amorphous SiO₂": {"valence": -3.92, "conduction": 3.55}}, "HISS": {"Si₀.₇₅Ge₀.₂₅": {"valence": 0.0, "conduction": 1.17}, "amorphous SiO₂": {"valence": -4.44, "conduction": 4.1}}, "TASK": {"Si₀.₇₅Ge₀.₂₅": {"valence": 0.0, "conduction": 0.84}, "amorphous SiO₂": {"valence": -3.73, "conduction": 4.76}}, "r²SCAN": {"Si₀.₇₅Ge₀.₂₅": {"valence": 0.0, "conduction": 0.57}, "amorphous SiO₂": {"valence": -3.32, "conduction": 3.04}}, "G₀W₀ from HSE06, in the bulk crystal, on HSE06's scale, with no like correction to the defect's levels": {"known_error": "G₀W₀'s edges aren't shown to be better than the hybrids'. It has no vertex terms or vibrations, its gap of Si is 1.41 eV, or 26% over the 1.12 measured at room temperature, and a start from r²SCAN made seven crystals' gaps 6 to 15% narrower.", "Si₀.₇₅Ge₀.₂₅": {"valence": -0.55, "conduction": 0.63}}}, "lowest held charges as the Fermi level rises through the gap of Si₀.₇₅Ge₀.₂₅": {"HSE06": ["0"], "HISS": ["0"], "TASK": ["0"], "r²SCAN": ["0"]}, "charge_states": [{"charge": "0", "formation_energy_eV": {"HSE06": 3.75, "HISS": 3.97, "r²SCAN": 3.84}, "in_HSE06": {"net_spin_moment_mu_B": 0, "atoms": [{"atom": "Ge209", "bonds_angstrom": {"O169": 1.719, "O172": 1.727, "O206": 1.738, "O174": 1.741}, "bond_angles_degrees": [104.7, 106.2, 107.4, 107.7, 114.6, 116.6], "iao_charge": 1.71}], "new_bonds_angstrom": {"O169–Ge209": 1.72, "O172–Ge209": 1.73, "O174–Ge209": 1.74, "O206–Ge209": 1.74}, "largest_move_of_a_host_atom_angstrom": {"within 5 Å": 0.21, "beyond": 0.12}, "included_correction_for_periodic_images_eV": 0.0, "near_atoms_angstrom": {"Ge209": [0.0, 0.0, 0.0], "O169": [1.43, 0.64, 0.72], "O172": [-1.12, 1.31, 0.01], "O206": [-0.75, -1.28, 0.9], "O174": [0.44, -0.64, -1.56], "Si117": [-1.06, -2.8, 0.41], "Si127": [-0.93, 2.86, 0.48], "Si105": [-0.25, -1.91, -2.36], "Si122": [3.01, 0.76, 0.91], "O200": [-0.86, -2.89, -1.19], "O188": [0.23, 3.56, -0.38], "O158": [-0.43, 3.0, 2.01], "O171": [1.2, 2.45, -2.53], "O179": [3.71, -0.7, 0.83], "O198": [-0.08, -3.79, 1.22], "H106": [-2.56, 0.08, -3.16], "O173": [3.74, 1.7, -0.2]}}, "change of HSE06's formation energy in a cell of twice the area, eV": 0.0, "higher_forms_without_the_electronic_search": {"r²SCAN": [{"eV_higher": 0.23, "net_spin_moment_mu_B": 0, "new_bonds_angstrom": {"Si100–O174": 1.65, "Si105–Ge209": 2.49, "O169–Ge209": 1.75, "O172–Ge209": 1.77, "O206–Ge209": 1.8}, "broken_bonds_angstrom": {"Si100–Si105": 2.95}}, {"eV_higher": 0.66, "net_spin_moment_mu_B": 0, "new_bonds_angstrom": {"Ge103–O174": 1.83, "Si105–Ge209": 2.42, "O169–Ge209": 1.76, "O172–Ge209": 1.76, "O206–Ge209": 1.8}, "broken_bonds_angstrom": {"Ge103–Si105": 3.14}}]}}], "to_add_to_HSE06's_formation_energies_eV": {"with Si from amorphous SiO₂ that is in equilibrium with the element O": -8.58}, "charges_tried_and_not_held": {"HSE06": {"−1": "an electron lay in the stack's own empty states, wholly or in part"}, "r²SCAN": {"−1": "an electron lay in the stack's own empty states, wholly or in part", "−2": "an electron lay in the stack's own empty states, wholly or in part"}}, "agreement_of_the_functionals": {"formation_energies_of_one_sign": "1 of 1"}, "run_times": ["r²SCAN relaxation in our DFT code, 9 runs (208 atoms): 37 to 413 s each on 16 vCPUs (AMD EPYC, AMD EPYC 9755, Intel Xeon 6975P-C).", "search of the defect's forms with the learned potential PET-MAD, 2 runs (208 atoms): 171 to 233 s each on 16 vCPUs (AMD EPYC).", "r²SCAN single point with a search for lower states in our DFT code, 2 runs (208 atoms): 83 to 97 s each on 16 vCPUs (AMD EPYC).", "r²SCAN rough single points on the proposed forms in our DFT code, 2 runs (208 atoms): 57 to 158 s each on 16 vCPUs (Intel Xeon).", "relaxations with a learned potential, and not DFT, 2 runs (208 atoms): 6 to 8 s each on one shared H100.", "HSE06 relaxation in our DFT code, 3 runs (208 atoms): 221 to 1,682 s each on 16 vCPUs (AMD EPYC, Intel Xeon).", "HSE06 single point with a search for lower states in our DFT code (208 atoms): 34 s on one H100.", "HSE06 single point with a search for lower states in our DFT code (208 atoms): 457 s on 32 vCPUs (AMD EPYC).", "HISS single point with a search for lower states in our DFT code (208 atoms): 627 s on 32 vCPUs (AMD EPYC).", "HISS single point with a search for lower states in our DFT code (208 atoms): 58 s on one H200.", "TASK single point with a search for lower states in our DFT code, 2 runs (208 atoms): 91 to 93 s each on 16 vCPUs (AMD EPYC).", "HSE06 relaxation in our DFT code (416 atoms): 40 s on one H200.", "HSE06 relaxation in our DFT code (416 atoms): 602 s on 32 vCPUs (Intel Xeon)."]}